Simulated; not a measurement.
{"formula": "PdRh2Te6", "space_group": "C2/m", "property": "Bader charges", "method": {"name": "r²SCAN+rVV10, with Bader's analysis of the density", "program": "our DFT code", "known_error": "In our tests on over 100 crystals, our DFT code's and VASP's mean charges of an element differed by 0.01 e in the median, and by about 0.3 e at most, in perchlorates, where our DFT code's match a calculation with all the electrons."}, "notes": ["Sites are numbered by element in the order of the structure's list, and are given only where an element's atoms differ by 0.05 e or more.", "A Bader charge is not an oxidation state: in a salt it's usually smaller, and in an alloy it also counts how the atoms share the space.", "Our own script averages the atoms' charges, and gives any maximum of the density on a bond between two like atoms of a non-metal or metalloid to those atoms.", "Electrons between the atoms, as in an electride, count as an atom's unless the density has a maximum there.", "The values leave out spin–orbit coupling."], "values": {"mean_charges_e": {"Pd": -0.17, "Rh": -0.21, "Te": 0.1}, "charges_of_unlike_sites_e": {"Te1": 0.06, "Te2": 0.09, "Te3": 0.14}, "mean_basin_volumes_Å3": {"Pd": 18.3, "Rh": 18.1, "Te": 27.5}}, "structure": {"cell": {"a": 20.103, "b": 4.029, "c": 5.422, "beta": 90.8}, "sites": [["Pd", "2a", 0, 0, 0], ["Rh", "4i", 0.3399, 0, 0.5152], ["Te", "4i", 0.1226, 0, 0.2052], ["Te", "4i", 0.2179, 0, 0.7355], ["Te", "4i", 0.4541, 0, 0.2931]], "relaxed_in": "r²SCAN+rVV10", "starting_structure": "a calculated one, made by putting other elements into a structure from the Materials Project or the Crystallography Open Database and relaxing it with the learned potential PET-OMat"}, "ground_state": {"method": "r²SCAN+rVV10", "program": "our DFT code", "energy_above_hull_meV_per_atom": 29, "magnetic_order": "none"}, "run_times": {"this_property": ["Our DFT code, r²SCAN+rVV10 single point with Bader charges (9 atoms, 400 k-points): 21 s on 16 vCPUs (Intel Xeon)."]}}